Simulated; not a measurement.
{"formula": "ThRuH6", "space_group": "R-3m", "property": "elastic stiffness", "method": {"name": "r²SCAN, from the stresses under strains of about 1% with the atoms relaxed, at 0 K", "program": "dft", "known_error": "In our tests of r²SCAN on semiconductors and insulators without moments, the bulk modulus was typically 6% from the measured one (167 crystals), and the shear modulus 4%, mostly too high (57)."}, "notes": ["The constants are the independent ones, in Voigt's notation, with x along a and y in the plane of a and b.", "The first three moduli are a polycrystal's, as Hill's means of Reuss's and Voigt's bounds, and they give the sound speeds and the Debye temperature. The hydrostatic bulk modulus is a single crystal's, in the limit of zero pressure. The minimum conductivity is Cahill's estimate of what vibrations alone would carry in the same solid fully disordered, at high temperature, and isn't the crystal's.", "An elastically stable crystal can still have unstable vibrations.", "The values leave out spin–orbit coupling.", "The remaining notes are on the crystal's structure and ground state.", "The gap in r²SCAN is typically 20 to 30% too narrow, by our tests."], "values": {"bulk_modulus_GPa": 105, "shear_modulus_GPa": 60.3, "young_modulus_GPa": 152, "poisson_ratio": 0.26, "elastically_stable": true, "elastic_constants_GPa": {"C11": 223, "C12": 63.7, "C13": 59.3, "C33": 150, "C44": 47.6, "C14": 8.1}, "density_g_per_cm3": 8.25, "hydrostatic_bulk_modulus_GPa": 103, "bulk_modulus_bounds_GPa": [103, 107], "shear_modulus_bounds_GPa": [58.0, 62.5], "universal_anisotropy_index": 0.42, "bulk_over_shear_modulus": 1.74, "young_moduli_along_x_y_z_GPa": [189, 189, 125], "linear_compressibilities_along_x_y_z_per_TPa": [2.52, 2.52, 4.68], "longitudinal_sound_speed_km_per_s": 4.74, "transverse_sound_speed_km_per_s": 2.7, "mean_sound_speed_km_per_s": 3.0, "debye_temperature_K": 438, "minimum_lattice_thermal_conductivity_W_per_m_K": 1.4}, "structure": {"cell": {"a": 4.522, "c": 11.569}, "sites": [["Th", "3a", 0, 0, 0], ["Ru", "3b", 0, 0, 0.5], ["H", "18h", 0.1544, 0.8456, 0.2453]], "relaxed_in": "r²SCAN", "starting_structure": "a calculated one from the Alexandria database"}, "ground_state": {"method": "r²SCAN", "program": "dft", "energy_above_hull_meV_per_atom": 0, "magnetic_order": "none"}, "run_times": {"this_property": ["r²SCAN relaxation in a fixed cell for the elastic constants, 4 runs (8 atoms, 320 k-points): from 3 s (3 steps) to 13 s (5 steps) on 16 vCPUs, summing to 32 s."]}}